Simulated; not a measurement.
{"property": "migration barrier, by several methods", "host": "MgO", "host_structure": "rock-salt", "defect": "interstitial B", "charge": 3, "unpaired_electrons": 0, "definition": "The highest point of the lowest path that was found on which the guest can travel without end in at least one direction, counted from the defect's lowest form (a form is a relaxed local minimum), at a fixed charge and spin. As for diffusion in equilibrium, the path needn't pass through that form, though a guest that starts there has to get out of it first. The guest may take a host atom's site while that atom stays beside it (within 3.3 Å for the lowest form, unless the path has a lower one, and about 4.7 Å on the way, or 0.3 Å more in the larger cell). It leaves out the energy to form the defect, and any trapping at others. That path is r²SCAN's, for travel in all three dimensions. A rough first look in r²SCAN tried the charges +3, +1 and −1. This one was taken as the lowest of those over part of the gap. It needn't be the stable one at a given Fermi level.", "in_every_method": "The structures are r²SCAN's, in fixed supercells on the host's r²SCAN lattice, and the other methods' values are at those. A method shares the doubts of those that it builds on. There is no zero-point, thermal or spin–orbit term, and the two functionals have no added dispersion term. The values are for supercells with no spin polarisation, and a state with opposite moments on two parts of the defect can be lower. A charged cell has a uniform background, and no correction, which would nearly cancel in a barrier.", "check_against_measurements": "The only measured barriers of interstitials in oxides were of H, Li and He in TiO₂, SnO₂ and In₂O₃. The methods agreed far better with each other than with those. The search can miss a lower form or path, which no later method would mend, and a measured barrier can include trapping or be along a harder direction.", "methods": [{"method": "r²SCAN", "program": "dft", "how": "Plane-wave PAW DFT, on the host's r²SCAN lattice, with the supercell fixed and all atoms free. Forms were relaxed from many starts and joined by climbing-image elastic bands, in r²SCAN at 420 eV, in 128 sites with one mean-value k-point. The search then went on from its low forms and hops in 250 sites with the Γ point. In all it took 47 relaxations and 20 bands in r²SCAN. r²SCAN's barrier is from single points on the deciding structures, at 520 eV with one mean-value k-point. Those runs were made earlier, and aren't among the times below.", "known_error": "It missed 5 measured barriers in oxides by 0.42 eV on average (at worst 1.16 too low).", "barrier_eV": 2.61}, {"method": "HSE06", "program": "dft", "how": "r²SCAN's value, plus the change from r²SCAN to HSE06 in self-consistent single points, in 128 sites at 520 eV with one mean-value k-point.", "known_error": "It missed 5 measured barriers in oxides by 0.44 eV on average (at worst 1.17 too low).", "barrier_eV": 2.6}, {"method": "RPA+ on r²SCAN's orbitals", "program": "dft", "how": "r²SCAN's value, plus the change from r²SCAN to exact exchange with random-phase correlation and a local short-range correction, evaluated once on r²SCAN's orbitals. That is for the whole cell of 128 sites at 500 eV, without the cores' correlation, at the one k-point (½, ½, 0).", "known_error": "It missed 5 measured barriers in oxides by 0.47 eV on average (at worst 1.16 too low). Another k-point moved its change by up to 0.24 eV in a test with a small gap, and by 0.03 or less in four others.", "barrier_eV": 2.6, "each_run_with_its_scf": ["39.8 minutes on 32 vCPUs, with 30 GiB", "42.9 minutes on 32 vCPUs, with 30 GiB"]}, {"method": "RPA+ on HSE06's orbitals", "program": "dft", "how": "HSE06's value, plus the change from HSE06 to exact exchange with random-phase correlation and a local short-range correction, evaluated once on HSE06's orbitals. That is for the whole cell of 128 sites at 500 eV, without the cores' correlation, at the one k-point (½, ½, 0).", "known_error": "It missed 5 measured barriers in oxides by 0.47 eV on average (at worst 1.16 too low). Other k-points moved its change by up to 0.05 eV in five hops in Si and Ge.", "barrier_eV": 2.6, "each_run_with_its_scf": ["51.7 minutes on 60 vCPUs, with 44 GiB", "49.0 minutes on 60 vCPUs, with 44 GiB"]}, {"method": "CCSD(T) embedded in RPA+", "program": "dft", "how": "The value in RPA+ on HSE06's orbitals, plus the change when coupled cluster with singles, doubles and perturbative triples replaces it for a region around the defect, in the same cell and at the same k-point. It keeps about 8 to 11 virtual natural orbitals for each occupied one, with an MP2 correction for more. The rest of the crystal stays in RPA+.", "known_error": "It missed 5 measured barriers in oxides by 0.46 eV on average (at worst 1.13 too low). A larger region or more virtual orbitals moved it by up to 0.03 eV in five simple closed-shell hops.", "why_null": "It wasn't run, since a region of whole shells, with all the nearest neighbours of the atoms that change, would have over about 48 occupied orbitals, the limit that was set for these machines' memory.", "barrier_eV": null}], "structures": {"about": "r²SCAN's places in the smaller cell, in Å, of the atoms near the change, at the minimum and then at the saddle, where like atoms are paired by nearness. The saddle needn't lie beside the minimum, so the arrows needn't show a single hop, and an atom's periodic image may be nearer to the guest than the place that is shown.", "unit_cell_ang": [[4.204, 0.0, 0.0], [0.0, 4.204, 0.0], [0.0, 0.0, 4.204]], "supercell_ang": [[0.0, 8.409, 8.409], [8.409, 0.0, 8.409], [8.409, 8.409, 0.0]], "atoms": ["B 0.00 0.00 0.00 → -0.32 0.32 -0.99", "O -1.05 1.05 -3.18 → -0.91 0.91 -2.51", "Mg -1.25 1.25 -1.25 → -1.78 1.78 -1.10", "O 0.86 0.86 -0.86 → 1.04 0.78 -1.05", "O -0.86 -0.86 -0.86 → -0.77 -1.04 -1.05", "O -0.86 0.86 0.86 → -0.89 0.89 0.32", "O 0.86 -0.86 0.86 → 1.09 -1.09 1.06", "O -1.05 3.18 -1.05 → -1.02 3.43 -1.05", "O -3.18 1.05 -1.05 → -3.43 1.02 -1.05", "Mg -1.04 -1.04 -3.23 → -1.02 -1.11 -3.16", "Mg 1.04 1.04 -3.23 → 1.11 1.02 -3.16", "Mg -1.05 1.05 -5.28 → -1.06 1.06 -5.36", "Mg -3.19 1.05 -3.19 → -3.31 1.01 -3.15", "Mg -1.05 3.19 -3.19 → -1.01 3.31 -3.15", "Mg 1.25 1.25 1.25 → 1.13 1.03 1.06", "Mg -1.25 -1.25 1.25 → -1.03 -1.13 1.06", "Mg 1.25 -1.25 -1.25 → 1.27 -1.27 -1.06", "Mg -3.19 3.19 -1.05 → -3.42 3.42 -1.04", "O -3.15 3.15 -3.15 → -3.10 3.10 -3.05", "Mg -1.04 3.23 1.04 → -1.02 3.32 1.04", "Mg -3.23 1.04 1.04 → -3.32 1.02 1.04", "O -3.12 3.12 1.04 → -3.10 3.10 0.96", "O 1.05 -1.05 -3.18 → 1.09 -1.09 -3.16", "O 1.04 3.12 -3.12 → 1.04 3.13 -3.11", "O -3.12 -1.04 -3.12 → -3.13 -1.04 -3.11", "O -3.15 1.05 -5.26 → -3.12 1.06 -5.19", "O -1.05 3.15 -5.26 → -1.06 3.12 -5.19", "O -1.05 -1.05 -5.26 → -1.05 -1.00 -5.20", "O 1.05 1.05 -5.26 → 1.00 1.05 -5.20", "Mg 1.04 3.23 -1.04 → 1.05 3.27 -1.05", "Mg -3.23 -1.04 -1.04 → -3.27 -1.05 -1.05"]}, "run_times": ["r²SCAN single point, in the DFT code, 2 runs (129 atoms): 14 to 15 s each on 16 vCPUs (AMD EPYC).", "HSE06 single point, in the DFT code, 2 runs (129 atoms): 69 to 71 s each on 16 vCPUs (AMD EPYC).", "RPA+ single point on r²SCAN's orbitals, in the DFT code, 2 runs (129 atoms): 2,391 to 2,577 s each on 32 vCPUs (AMD EPYC).", "RPA+ single point on HSE06's orbitals, in the DFT code, 2 runs (129 atoms): 2,943 to 3,105 s each on 60 vCPUs (Intel Xeon)."]}